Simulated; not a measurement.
{"formula": "K3Ta2AsS11", "space_group": "Cc", "property": "relaxed structure and ground state", "method": {"name": "revPBE+D3", "program": "dft", "in_general": "The crystal is relaxed with density functional theory in a plane-wave PAW code, using revPBE+D3, with spin. That is revPBE, a GGA functional, with the D3(BJ) correction for dispersion forces. DFT starts from a learned potential's guess (PET-MAD or PET-OMat) where that lies near the starting structure, and from the starting structure too where the guess goes far. A few collinear magnetic orders are tried wherever a moment survives, and the relaxation keeps the starting symmetry unless such an order lowers it. All this is at 0 K, for perfectly ordered crystals, without zero-point energy, spin–orbit coupling or a Hubbard U."}, "structure": {"cell": {"a": 14.211, "b": 12.184, "c": 9.335, "beta": 100.11}, "sites": [["K", "4a", 0, 0.0673, 0], ["K", "4a", 0.1211, 0.4184, 0.7521], ["K", "4a", 0.2441, 0.0794, 0.6644], ["Ta", "4a", 0.2015, 0.2293, 0.2741], ["Ta", "4a", 0.3859, 0.2913, 0.0842], ["As", "4a", 0.4655, 0.1505, 0.8156], ["S", "4a", 0.0377, 0.1702, 0.6762], ["S", "4a", 0.0944, 0.3108, 0.0652], ["S", "4a", 0.1201, 0.3491, 0.4286], ["S", "4a", 0.1295, 0.0763, 0.3302], ["S", "4a", 0.2018, 0.2065, 0.0107], ["S", "4a", 0.2999, 0.4656, 0.0319], ["S", "4a", 0.3091, 0.4098, 0.2442], ["S", "4a", 0.3386, 0.2456, 0.4774], ["S", "4a", 0.3696, 0.1577, 0.2984], ["S", "4a", 0.3979, 0.3177, 0.824], ["S", "4a", 0.3971, 0.0919, 0.0092]], "relaxed_in": "revPBE+D3", "starting_structure": "a measured one from the Crystallography Open Database", "before_relaxation": {"space_group": "Cc", "cell": {"a": 14.257, "b": 12.415, "c": 9.451, "beta": 100.12}, "sites": [["K", "4a", 0, 0.0671, 0], ["K", "4a", 0.1236, 0.4172, 0.7559], ["K", "4a", 0.2477, 0.0752, 0.6657], ["Ta", "4a", 0.2015, 0.2287, 0.2781], ["Ta", "4a", 0.3895, 0.2894, 0.094], ["As", "4a", 0.4659, 0.1484, 0.8279], ["S", "4a", 0.0386, 0.1686, 0.6828], ["S", "4a", 0.0967, 0.3052, 0.0686], ["S", "4a", 0.1202, 0.3489, 0.4289], ["S", "4a", 0.1321, 0.0787, 0.3321], ["S", "4a", 0.2045, 0.2043, 0.0201], ["S", "4a", 0.3028, 0.4581, 0.035], ["S", "4a", 0.3089, 0.4073, 0.2439], ["S", "4a", 0.336, 0.2475, 0.4804], ["S", "4a", 0.3691, 0.1612, 0.3073], ["S", "4a", 0.3999, 0.3108, 0.8359], ["S", "4a", 0.4057, 0.0947, 0.0237]]}}, "values": {"volume_Å3_per_atom": 23.4, "density_g_per_cm3": 3.79, "formation_energy_eV_per_atom": -0.893, "band_gap_eV": 1.81, "least_direct_gap_eV": 1.86, "magnetic_order": "none"}, "measured": ["Measured at 100 K: a = 14.257 Å, b = 12.415 Å, c = 9.451 Å and β = 100.12° (Bera et al., Journal of the American Chemical Society, 2008; COD 4101693). The relaxed volume is 3.4% smaller. In the measured cell, the relaxed fractional coordinates put every atom within 0.13 Å of its measured place."], "notes_on_the_results": {"notes": ["Relaxed K₃Ta₂AsS₁₁: space group Cc, 34 atoms in the primitive cell, 23.40 Å³ per atom, 3.79 g/cm³", "Neighbours: K1 has 11 S at 3.16 to 3.84 Å [1 more S at 4.12 Å]. K2 has 11 S at 3.13 to 3.81 Å and 1 As at 3.70 Å [1 more S at 4.06 Å]. K3 has 10 S at 3.09 to 3.78 Å and 1 As at 3.33 Å [2 more S at 4.17 to 4.23 Å]. Ta1 has 7 S at 2.23 to 2.72 Å [distorted TaS₇ pentagonal bipyramid]. Ta2 has 7 S at 2.23 to 2.78 Å [distorted TaS₇ pentagonal bipyramid]. As has 3 S (2 at 2.26 and 1 at 2.31 Å) and 2 K at 3.33 and 3.70 Å. S1 and S4 have 1 Ta at 2.23 Å and 4 K at 3.09 to 3.40 Å. S2 has 1 S at 2.12 Å, 1 Ta at 2.46 Å (S–S–Ta 65°) and 3 K (1 at 3.27, 1 at 3.29 and 1 at 3.72 Å). S3 has 1 As at 2.26 Å, 1 Ta at 2.48 Å (As–S–Ta 104°) and 2 K at 3.13 and 3.28 Å. S5 has 1 S at 2.12 Å, 2 Ta at 2.47 and 2.78 Å and 4 K at 3.32 to 3.78 Å. S6 and S8 have 1 S at 2.08 to 2.10 Å, 1 Ta at 2.46 to 2.48 Å (S–S–Ta 65 to 66°) and 2 K at 3.13 to 3.36 Å. S7 and S9 have 1 S at 2.08 to 2.10 Å, 2 Ta at 2.47 to 2.72 Å and 2 K at 3.30 to 3.79 Å. S10 and S11 have 1 As at 2.26 to 2.31 Å, 1 Ta at 2.49 to 2.54 Å (As–S–Ta 89 to 91°) and 3 K at 3.51 to 3.84 Å. The shortest Ta–Ta distance is 3.49 Å, K–Ta 3.87 Å and K–K 3.96 Å.", "Formation energy: −0.893 eV per atom, from bcc K (space group Im-3m), bcc Ta (space group Im-3m), grey As (space group R-3m) and orthorhombic S₈ (space group Fddd).", "Magnetism: no moments survive from a start with parallel spins.", "Band gap (revPBE+D3): 1.81 eV, indirect, from a point near k = (0, 0.6, 0) to a point near k = (0.82, 0, −0.58). The least direct gap is 1.86 eV, at a point near k = (0.67, 0.04, 0.39). Here k is in the reciprocal axes of the conventional cell."]}, "run_times": {"this_calculation": ["The learned potential PET-MAD, first guess at the structure, which DFT may not use (34 atoms): 16 s on 4 vCPUs (AMD EPYC).", "revPBE+D3 single point (34 atoms, 12 k-points, spin-polarised): 32 s on 4 vCPUs (AMD EPYC).", "revPBE+D3 single point (34 atoms, 48 k-points): 30 s on 16 vCPUs (Intel Xeon).", "revPBE+D3 relaxation (34 atoms, 12 k-points, 8 steps): 16 s on 16 vCPUs (AMD EPYC).", "revPBE+D3 single point with band energies, 3 runs (34 atoms, 12 k-points): from 44 s (bands at 58 k-points) to 64 s (bands at 60 k-points) on 16 vCPUs (Intel Xeon), summing to 2.6 min.", "s-dftd3, D3 dispersion energies at several volumes (34 atoms): 2 s on 4 vCPUs (AMD EPYC).", "Together these used 57 vCPU-minutes."]}}